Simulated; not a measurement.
{"formula": "Zn4Ga4Sn", "space_group": "C2/m", "property": "orbital make-up of the electronic states", "method": {"name": "r²SCAN, with Löwdin's projections of the states", "program": "our DFT code", "known_error": "In our tests on 61 crystals, our DFT code and VASP agreed within 0.05 eV on a centre and 1 point on a share nine times in ten, but another choice of orbitals often changes a share by 10 to 60% of itself, and typically moves a centre by 0.1 eV, or by 0.3 for an early metal's d and 0.7 for a metal's p."}, "notes": ["Our DFT code projects the states on free atoms' orbitals, made orthogonal by Löwdin's method, and our own script averages over energy, so counts and shares are approximate.", "A shell's centre is the mean energy of the middle 80% of its filled states, over all its element's atoms, and its marks are the means around their 10% and 90% points. Its count includes its share of the bonds, so a formally empty shell has one too.", "In our tests against measurement (in arXiv:1505.05245 and arXiv:2007.11150), r²SCAN put the d states of Zn and Cd 1.6 to 3.2 eV too high.", "Energies are from the Fermi level, and states are counted down to −17 eV. A shell may have gaps between its marks, so its centre is a mean and needn't be a level. Weight in a distant band can pull a mark far out, and the centre too.", "Densities of states are of both spins, and are converged to about 5%, except beside narrow peaks and in dips. Those at the Fermi level are averaged over about 0.1 eV, so beside a steep edge they take in its tail.", "The rest of the states lies in shells that aren't named, such as most elements' outer s, or in no orbital, as between the atoms. Most metals' empty p shells aren't projected on, so their neighbours' counts and shares take in part of that weight.", "These states are calculated without spin–orbit coupling, which would split Sn 5p.", "The remaining notes are on the crystal's structure and ground state.", "r²SCAN puts grey tin, the reference for Sn, about 0.1 eV per atom too far below white tin, the metal (against the real difference in Mehl et al., arXiv:2010.07168). So a metal's formation energy can be about 0.1 eV too high for each Sn atom, as our fit to measured intermetallics also finds, with a wide scatter. That changes its energy above the hull only where elemental Sn is a competing phase."], "caution": "The crystal's structure or ground state is in some doubt; see the notes after the results.", "values": {"filled_shells": {"Zn 3d": {"electrons_per_atom": 10.0, "centre_eV": -7.75, "lower_mark_eV": -8.3, "upper_mark_eV": -7.3}, "Ga 4s": {"electrons_per_atom": 1.3, "centre_eV": -6.19, "lower_mark_eV": -10.1, "upper_mark_eV": -1.8}, "Ga 4p": {"electrons_per_atom": 2.4, "centre_eV": -3.93, "lower_mark_eV": -8.8, "upper_mark_eV": -0.7}, "Sn 5s": {"electrons_per_atom": 1.5, "centre_eV": -6.81, "lower_mark_eV": -10.3, "upper_mark_eV": -2.1}, "Sn 5p": {"electrons_per_atom": 2.5, "centre_eV": -3.35, "lower_mark_eV": -8.3, "upper_mark_eV": -0.6}}, "states_at_the_fermi_level_per_eV_per_atom": 0.31, "mean_states_per_eV_per_atom_in_ranges_from_the_fermi_level": {"−1.5 to 0 eV": 0.34, "−0.3 to 0 eV": 0.31, "0 to 0.3 eV": 0.32, "0 to 1.5 eV": 0.32}, "shares_at_the_fermi_level_percent": {"Ga 4p": 44, "Sn 5p": 16, "Ga 4s": 10, "Sn 5s": 2, "Zn 3d": 1, "the rest": 27}, "states_at_the_fermi_level_per_eV_per_atom_of_its_element": {"Zn 3d": 0.009, "Ga 4s": 0.068, "Ga 4p": 0.31, "Sn 5s": 0.061, "Sn 5p": 0.44}}, "structure": {"cell": {"a": 8.013, "b": 9.81, "c": 4.207, "beta": 105.58}, "sites": [["Zn", "4g", 0, 0.3693, 0], ["Zn", "4i", 0.3346, 0, 0.4287], ["Ga", "8j", 0.1664, 0.1991, 0.6954], ["Sn", "2a", 0, 0, 0]], "relaxed_in": "r²SCAN", "starting_structure": "a calculated one from the Alexandria database"}, "ground_state": {"method": "r²SCAN", "program": "our DFT code", "energy_above_hull_meV_per_atom": 100, "magnetic_order": "none"}, "notes_on_the_results": {"notes": ["Within 1.5 eV of the Fermi level the density of states, per eV and atom and averaged over about 0.1 eV, is highest (0.38) at −0.75 eV. Within 1.5 eV of the Fermi level it is lowest (0.30) at −0.10 eV.", "The remaining notes are on the crystal's structure and ground state.", "The crystal's relaxation moved far from the starting structure."]}, "run_times": {"this_property": ["Our DFT code, r²SCAN single point with density of states (9 atoms, 324 k-points, 1,936-point k-mesh for the density of states): 32 s on 16 vCPUs (AMD EPYC)."]}}